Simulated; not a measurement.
{"formula": "Sr2EuPtO6", "space_group": "P2_1/c", "property": "plasma frequency and Fermi velocity", "method": {"name": "r²SCAN", "program": "The DFT code and BoltzTraP2 26.3.1", "known_error": "In our tests on 28 metals, its plasma frequencies missed the measured ones by 13% in the median and were mostly too high, most of all in the magnets Fe and FeSn, at 1.7 and 2.6 times the measured."}, "notes": ["BoltzTraP2 interpolated the bands from 534 irreducible k-points. The sums over the Fermi surface are at 300 K, without spin–orbit coupling. The plasma frequency is Drude's, unscreened. All electrons are taken to have one mean free path λ, which isn't calculated. Correlations that make electrons heavier are left out.", "r²SCAN puts europium's filled 4f states too high, so the real crystal may be a semiconductor, with no Fermi surface.", "These are the figures of the magnetic order that is given, and can change much with that order.", "The remaining notes are on the crystal's structure and ground state.", "r²SCAN can make the volume of a compound of divalent Eu 5% too small. It also binds trivalent Eu too weakly, by about 0.6 eV for each Eu atom beyond its usual error, in our test against measurement.", "The magnetic orders were compared without spin–orbit coupling, which is strong on Pt, and can change which is lowest.", "r²SCAN can give a metal moments that are too large, or that the real one lacks, and can choose the wrong order."], "caution": "The crystal's structure or ground state is in some doubt; see the notes after the results.", "structure": {"cell": {"a": 5.818, "b": 5.877, "c": 10.043, "beta": 124.98}, "sites": [["Sr", "4e", 0.2612, 0.0399, 0.7513], ["Eu", "2a", 0, 0, 0], ["Pt", "2d", 0.5, 0, 0.5], ["O", "4e", 0.1855, 0.021, 0.267], ["O", "4e", 0.2724, 0.698, 0.0412], ["O", "4e", 0.3493, 0.2271, 0.0443]], "relaxed_in": "r²SCAN", "starting_structure": "a guess, made by putting other elements into another crystal's structure, and relaxing or resizing it with learned potentials"}, "values": {"plasma_frequency_eV": 0.8, "rms_fermi_velocity_1e5_m_per_s": 0.84, "resistivity_times_mean_free_path_1e-16_ohm_m2": 68.7, "lowest_plasma_frequency_eV": 0.64, "highest_plasma_frequency_eV": 0.94, "resistivity_times_mean_free_path_along_best_axis_1e-16_ohm_m2": 50.7, "resistivity_times_mean_free_path_along_worst_axis_1e-16_ohm_m2": 101, "spin_polarisation_of_current_percent": 100}, "ground_state": {"method": "r²SCAN", "program": "dft", "energy_above_hull_meV_per_atom": 0, "magnetic_order": "ferrimagnetic"}, "notes_on_the_results": {"notes": ["The plasma frequency is 0.94 eV along b, 0.80 at 17° from the normal to the ab plane and 0.64 at 17° from a, with a root mean square of 0.80.", "The resistivity times λ is 50.7 × 10⁻¹⁶ Ω m² along b, 71.4 at 16° from c and 101 at 16° from the normal to the bc plane, with a harmonic mean of 68.7.", "The mean plasma frequency is 0.80 eV for the majority spin and 0.00 eV for the minority spin, which add in squares. In these sums the two spins have 0.49 and 0.00 states per eV and atom. With one relaxation time, the current's spin polarisation is 100%, in favour of the majority spin.", "The remaining notes are on the crystal's structure and ground state.", "Its Eu has a moment of about 6 μB, which marks it as trivalent, or nearly so. The real trivalent ion has no moment in its ground state, since its orbital moment, which is left out here, cancels its spin. r²SCAN also puts its one empty majority-spin 4f level at or just above the Fermi level, which closes any real gap or makes it far too narrow.", "r²SCAN puts europium's filled 4f states too high, which often closes a gap, and then makes its magnetic order unreliable. In that functional the crystal's electrons nearly fill whole bands, so the real one may well be a semiconductor."]}, "run_times": {"this_property": ["r²SCAN single point with band energies, 6 runs (20 atoms, 300 k-points, spin-polarised): from 89 s (bands at 217 k-points) to 2.5 min (bands at 320 k-points) on 16 vCPUs (Intel Xeon), summing to 11 min.", "BoltzTraP2, band interpolation and Boltzmann transport, 3 runs (20 atoms, 14 bands): from 4 s (84 irreducible k-points) to 4 s (534 irreducible k-points) on 4 vCPUs (AMD EPYC), summing to 12 s.", "Together these used 2.9 vCPU-hours."]}}